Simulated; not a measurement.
{"material": "amorphous SiO₂/largely crystalline HfO₂ with an oxide layer of 50% Nb and 50% W", "family": "dipole layers between amorphous silica and largely crystalline hafnia", "design": {"dopant": "W", "codopant": "Nb", "share": 50}, "added_cations_1e14_per_cm2": {"Nb": 3.63, "W": 3.63}, "method": "Learned potentials made this structure. NEP89 quenched the two films, and PET-MAD relaxed them, and then, with every mass set to 25 u, melted the middle of the stack at 5000 K, held it at 3200 K for 4.5 ps, cooled it to 1400 K in 9 ps and then to 100 K, and relaxed it. r²SCAN at 500 eV (PAW, Γ point, dipole correction) then relaxed it for up to 12 steps, towards 0.12 eV/Å. Atoms tagged 0 stayed where the potentials put them, and those tagged 2 moved as one body. The undoped stacks' and crystalline oxides' values were calculated beforehand in the DFT code, with the same PAW files. A threshold shift is the vacuum step of a blank, which is the same stack with a layer of HfO₂, less this stack's.", "check_against_measurements": "This method missed its check: for six elements, differences between mean shifts were 0.32 V off, where 0.25 was allowed and predicting no change gives 0.44. That supports a large change's direction, and not its size. The other quantities are unchecked. No measured shift was compared for Nb. No measured shift was compared for W.", "limits": "There is no silicon channel, gate metal or fixed charge, and the layer was put at the interface by hand. The potentials have no explicit long-range electrostatics. PET-MAD's energies favour large dipoles more than r²SCAN's do, so it probably exaggerates differences between layers. The slab's free faces can set its gap. The melt's height is fixed by an assumed volume for each oxide, which the added thickness mostly repeats.", "note": "This is one small glass. Its step scatters from glass to glass by 0.6 to 1.2 V, depending on the layer, so only the mean of many is a prediction. A state's shares are as the DFT code divides it among the atoms, and another division would give other shares.", "zero_of_the_shifts": "The blank only adds HfO₂ to HfO₂, which should shift nothing, yet its vacuum step lies 0.26 ± 0.05 V from that of the stack with no layer, for an unknown cause. So the zero of these shifts is unsure by about that much, and those from the blank were mostly more negative than the measured ones. This layer's mean shift is negative from the blank and positive from the stack with no layer, so the calculation doesn't show which way it moves a threshold.", "threshold_shift_of_all_cells_V": {"mean": -0.251, "standard_error": 0.067, "cells": 125, "mean_from_the_stack_with_no_layer": 0.015}, "r2SCAN": {"vacuum_step_hafnia_less_silica_eV": -0.698, "slab_gap_eV": 2.523, "highest_filled_state_shares": {"O": 0.96, "Si": 0.0, "Hf": 0.04, "Nb": 0.0, "W": 0.0}, "lowest_empty_state_shares": {"O": 0.39, "Si": 0.0, "Hf": 0.04, "Nb": 0.03, "W": 0.54}, "threshold_shift_V": -1.226, "largest_force_left_eV_per_angstrom": 0.057, "dopants": {"Nb": {"effective_coordination_number": 4.44, "oxygen_bond_angstrom": 1.901, "share_of_its_oxygens_on_Si": 0.24, "share_of_its_oxygens_on_Hf": 0.53}, "W": {"effective_coordination_number": 4.72, "oxygen_bond_angstrom": 1.85, "share_of_its_oxygens_on_Si": 0.05, "share_of_its_oxygens_on_Hf": 0.68}}, "Si_O_Si_bridges": 44, "oxygens_on_one_Si": 8, "O_O_bonds": 0}, "structure_from_the_learned_potentials": {"cell_angstrom": [10.5, 10.5, 30.0], "elements": "O O O O O Si O Si O O O O Si O Si O Si O Si O O O O Si O Si Si Si O Si O O O Si O Si Si O Si Si O O Si O O Si O Si O O O O O O O Si Si O O O O Si O O O O O O Si O O Si O O O O Hf O Hf Hf Hf Hf O O O O O O O Hf O O O O O O Hf O Hf Hf O O O O O O Hf O O O O Hf O Hf O O O Hf O Hf O O O O Hf O O O O O Hf Hf Hf O O Hf Hf O O Hf O Hf Hf Hf Nb O Nb O O O O O O O O W O O W W O O W O O O Nb O O O O Nb O O", "tags": "111010001010100110011111111010010001111111010010001100111010000001000010112111222221212221211121221211112122112121212222221122122212111112112112111111111111111111111111111111", "positions_angstrom": [[4.15, 1.804, 10.328], [2.416, 7.739, 9.779], [3.105, 6.053, 11.606], [7.817, 4.798, 7.868], [3.253, 10.067, 19.033], [1.522, 1.25, 6.117], [5.402, 3.393, 7.611], [4.64, 0.647, 6.248], [3.149, 6.971, 14.35], [2.52, 8.545, 5.297], [4.159, 4.77, 9.61], [1.077, 5.396, 6.598], [4.451, 0.497, 9.381], [9.558, 6.74, 7.829], [8.636, 4.002, 6.712], [9.514, 0.965, 9.19], [1.561, 2.333, 16.39], [3.071, 0.876, 6.003], [10.462, 2.067, 8.471], [10.454, 2.488, 16.329], [2.061, 1.943, 14.903], [7.529, 6.732, 9.541], [3.518, 6.413, 17.151], [9.88, 5.567, 11.359], [10.061, 1.706, 11.68], [2.098, 7.249, 11.276], [3.578, 1.392, 14.604], [1.106, 8.886, 6.015], [5.782, 6.039, 11.384], [4.436, 5.568, 5.616], [0.708, 10.421, 5.554], [0.645, 2.933, 9.672], [4.964, 9.688, 5.615], [10.241, 6.297, 6.41], [1.336, 2.779, 5.512], [6.57, 9.933, 11.459], [4.415, 5.234, 11.128], [7.823, 0.376, 11.059], [3.713, 2.474, 11.764], [9.383, 0.543, 10.76], [9.364, 8.731, 18.048], [9.585, 5.103, 9.848], [2.011, 4.146, 6.144], [8.462, 6.175, 11.913], [1.316, 8.785, 7.641], [4.153, 4.334, 8.096], [2.104, 2.631, 11.799], [5.995, 3.208, 6.087], [0.04, 7.7, 5.632], [4.352, 5.691, 7.237], [0.458, 6.83, 11.355], [2.333, 8.213, 21.107], [7.597, 3.036, 5.981], [9.241, 5.176, 5.742], [3.046, 10.192, 9.226], [0.605, 2.883, 11.289], [7.16, 6.824, 11.11], [9.753, 3.099, 7.453], [6.966, 8.366, 11.418], [5.626, 4.54, 5.222], [3.855, 8.33, 7.536], [4.02, 8.399, 5.906], [4.667, 7.1, 5.17], [5.421, 1.825, 5.483], [1.115, 1.322, 7.662], [5.467, 10.122, 10.286], [2.792, 3.655, 7.497], [5.012, 0.698, 7.833], [2.661, 8.774, 8.558], [3.067, 4.83, 5.102], [4.485, 3.876, 11.951], [8.626, 5.834, 8.798], [8.565, 0.382, 14.975], [5.902, 1.658, 18.676], [2.212, 1.981, 24.896], [10.448, 6.876, 13.957], [4.044, 9.162, 20.811], [5.622, 4.182, 17.776], [7.462, 8.378, 24.47], [2.21, 5.792, 23.374], [0.461, 8.38, 24.472], [0.462, 3.128, 24.472], [7.462, 6.905, 23.082], [9.146, 6.182, 21.166], [0.461, 9.63, 22.887], [2.19, 5.514, 21.256], [0.462, 1.657, 23.082], [5.712, 7.234, 24.896], [0.462, 4.38, 22.889], [8.733, 5.032, 19.455], [9.209, 9.672, 24.843], [4.519, 7.92, 19.079], [6.036, 7.674, 14.367], [2.428, 0.524, 21.23], [9.21, 1.981, 24.895], [1.618, 7.32, 18.753], [3.962, 8.378, 24.473], [7.46, 1.656, 23.081], [7.148, 9.373, 14.497], [5.71, 5.792, 23.374], [0.684, 9.653, 14.036], [4.436, 1.86, 15.906], [5.157, 5.461, 20.723], [3.516, 2.35, 19.577], [2.211, 7.232, 24.898], [7.915, 3.266, 19.832], [5.71, 0.543, 23.371], [9.211, 7.232, 24.897], [5.61, 2.968, 21.101], [8.48, 4.984, 14.785], [3.959, 4.378, 22.89], [5.078, 6.041, 18.777], [7.461, 9.629, 22.886], [3.002, 8.511, 17.771], [3.959, 9.628, 22.888], [8.511, 5.286, 17.431], [2.209, 9.673, 24.846], [2.21, 0.543, 23.372], [0.461, 6.906, 23.083], [9.211, 0.544, 23.37], [5.711, 1.982, 24.896], [5.71, 4.424, 24.848], [5.67, 8.09, 21.409], [0.524, 5.649, 16.32], [7.461, 3.128, 24.472], [3.961, 1.656, 23.083], [0.505, 10.431, 19.323], [3.961, 6.905, 23.086], [7.459, 4.379, 22.889], [2.208, 4.423, 24.849], [7.532, 7.85, 21.03], [9.211, 5.793, 23.373], [1.786, 5.451, 17.894], [6.194, 10.253, 12.994], [9.56, 8.67, 20.741], [7.446, 8.154, 17.638], [3.776, 4.1, 20.876], [9.21, 4.422, 24.845], [5.363, 5.041, 15.081], [0.885, 6.955, 20.671], [5.712, 9.674, 24.845], [4.246, 2.747, 17.692], [6.941, 4.656, 16.275], [3.961, 3.128, 24.473], [8.781, 1.542, 16.331], [8.69, 8.766, 13.355], [10.399, 8.656, 12.76], [8.586, 7.612, 15.875], [8.74, 0.761, 17.976], [2.101, 1.315, 17.55], [1.562, 8.641, 16.256], [3.411, 4.751, 18.979], [6.757, 9.507, 16.468], [0.235, 5.296, 19.242], [2.034, 8.364, 12.44], [9.255, 9.949, 19.427], [8.394, 0.758, 20.546], [0.068, 4.265, 12.009], [1.966, 1.176, 19.602], [6.669, 1.813, 20.261], [10.164, 9.662, 11.141], [7.386, 2.722, 16.16], [9.603, 6.225, 15.386], [4.142, 1.789, 13.152], [7.226, 6.568, 19.394], [5.723, 0.412, 21.141], [4.748, 6.796, 15.349], [3.42, 10.299, 14.365], [6.152, 6.648, 16.988], [2.393, 3.661, 16.894], [4.074, 8.625, 16.065], [2.452, 8.748, 14.657], [7.349, 9.177, 19.434], [0.882, 2.476, 19.903]]}, "structure_after_r2SCAN": {"cell_angstrom": [10.5, 10.5, 30.0], "elements": "O O O O O Si O Si O O O O Si O Si O Si O Si O O O O Si O Si Si Si O Si O O O Si O Si Si O Si Si O O Si O O Si O Si O O O O O O O Si Si O O O O Si O O O O O O Si O O Si O O O O Hf O Hf Hf Hf Hf O O O O O O O Hf O O O O O O Hf O Hf Hf O O O O O O Hf O O O O Hf O Hf O O O Hf O Hf O O O O Hf O O O O O Hf Hf Hf O O Hf Hf O O Hf O Hf Hf Hf Nb O Nb O O O O O O O O W O O W W O O W O O O Nb O O O O Nb O O", "tags": "111010001010100110011111111010010001111111010010001100111010000001000010112111222221212221211121221211112122112121212222221122122212111112112112111111111111111111111111111111", "positions_angstrom": [[4.11, 1.826, 10.265], [2.429, 7.711, 9.756], [3.078, 5.953, 11.547], [7.817, 4.798, 7.868], [3.312, 9.657, 18.943], [1.522, 1.25, 6.117], [5.402, 3.393, 7.611], [4.64, 0.647, 6.248], [3.183, 6.697, 14.261], [2.52, 8.545, 5.297], [4.187, 4.711, 9.616], [1.077, 5.396, 6.598], [4.46, 0.494, 9.384], [9.558, 6.74, 7.829], [8.636, 4.002, 6.712], [9.519, 0.96, 9.2], [1.651, 1.957, 16.321], [3.071, 0.876, 6.003], [10.462, 2.067, 8.471], [10.548, 2.139, 16.318], [2.129, 1.596, 14.822], [7.53, 6.723, 9.546], [3.542, 6.048, 17.021], [9.868, 5.528, 11.342], [10.048, 1.687, 11.686], [2.096, 7.166, 11.228], [3.647, 1.083, 14.481], [1.106, 8.886, 6.015], [5.785, 5.956, 11.379], [4.436, 5.568, 5.616], [0.708, 10.421, 5.554], [0.649, 2.922, 9.677], [4.964, 9.688, 5.615], [10.241, 6.297, 6.41], [1.336, 2.779, 5.512], [6.575, 9.894, 11.506], [4.418, 5.151, 11.141], [7.85, 0.301, 11.092], [3.693, 2.41, 11.74], [9.4, 0.506, 10.766], [9.434, 8.28, 18.037], [9.567, 5.066, 9.833], [2.011, 4.146, 6.144], [8.454, 6.129, 11.902], [1.316, 8.785, 7.641], [4.153, 4.334, 8.096], [2.09, 2.598, 11.812], [5.995, 3.208, 6.087], [0.04, 7.7, 5.632], [4.352, 5.691, 7.237], [0.453, 6.782, 11.284], [2.347, 7.759, 21.013], [7.597, 3.036, 5.981], [9.241, 5.176, 5.742], [3.06, 10.176, 9.238], [0.598, 2.855, 11.295], [7.144, 6.779, 11.113], [9.753, 3.099, 7.453], [6.893, 8.31, 11.411], [5.626, 4.54, 5.222], [3.855, 8.33, 7.536], [4.02, 8.399, 5.906], [4.667, 7.1, 5.17], [5.421, 1.825, 5.483], [1.115, 1.322, 7.662], [5.47, 10.168, 10.342], [2.792, 3.655, 7.497], [5.012, 0.698, 7.833], [2.661, 8.774, 8.558], [3.067, 4.83, 5.102], [4.471, 3.802, 11.98], [8.626, 5.834, 8.798], [8.6, 0.095, 14.993], [5.983, 1.248, 18.581], [2.233, 1.493, 24.802], [10.509, 6.709, 13.873], [4.043, 8.719, 20.725], [5.66, 3.832, 17.633], [7.483, 7.891, 24.375], [2.231, 5.305, 23.28], [0.482, 7.892, 24.377], [0.483, 2.64, 24.377], [7.483, 6.418, 22.987], [9.178, 5.759, 21.054], [0.482, 9.142, 22.792], [2.209, 5.054, 21.164], [0.483, 1.169, 22.987], [5.734, 6.746, 24.801], [0.483, 3.892, 22.794], [8.756, 4.649, 19.354], [9.23, 9.185, 24.748], [4.515, 7.5, 19.004], [6.048, 7.417, 14.306], [2.479, 0.099, 21.128], [9.231, 1.493, 24.801], [1.653, 6.888, 18.673], [3.983, 7.891, 24.378], [7.481, 1.168, 22.987], [7.174, 9.108, 14.511], [5.732, 5.304, 23.279], [0.731, 9.49, 14.047], [4.539, 1.515, 15.772], [5.204, 5.024, 20.662], [3.587, 1.942, 19.454], [2.232, 6.744, 24.803], [7.956, 2.867, 19.706], [5.731, 0.055, 23.276], [9.232, 6.744, 24.802], [5.659, 2.529, 20.996], [8.562, 4.742, 14.678], [3.98, 3.89, 22.796], [5.12, 5.644, 18.711], [7.482, 9.142, 22.791], [3.005, 8.109, 17.693], [3.98, 9.141, 22.794], [8.528, 5.069, 17.341], [2.23, 9.186, 24.751], [2.232, 0.056, 23.278], [0.483, 6.419, 22.988], [9.232, 0.056, 23.276], [5.732, 1.495, 24.802], [5.732, 3.936, 24.753], [5.681, 7.659, 21.318], [0.565, 5.353, 16.215], [7.482, 2.64, 24.377], [3.982, 1.168, 22.988], [0.582, 10.013, 19.237], [3.982, 6.417, 22.991], [7.48, 3.892, 22.794], [2.229, 3.935, 24.754], [7.539, 7.455, 20.984], [9.232, 5.305, 23.278], [1.826, 5.045, 17.792], [6.25, 10.14, 13.066], [9.604, 8.271, 20.716], [7.508, 7.75, 17.592], [3.814, 3.678, 20.775], [9.232, 3.934, 24.75], [5.448, 4.753, 14.938], [0.909, 6.486, 20.589], [5.733, 9.186, 24.75], [4.374, 2.329, 17.589], [7.012, 4.366, 16.162], [3.982, 2.64, 24.378], [8.865, 1.221, 16.359], [8.715, 8.583, 13.305], [10.432, 8.573, 12.737], [8.616, 7.353, 15.768], [8.799, 0.351, 17.957], [2.188, 0.902, 17.446], [1.57, 8.315, 16.181], [3.449, 4.388, 18.908], [6.798, 9.146, 16.479], [0.261, 4.862, 19.118], [2.072, 8.234, 12.428], [9.33, 9.525, 19.398], [8.483, 0.333, 20.529], [0.057, 4.237, 12.004], [2.048, 0.758, 19.496], [6.733, 1.385, 20.183], [10.214, 9.646, 11.149], [7.51, 2.45, 16.191], [9.674, 5.992, 15.277], [4.143, 1.582, 13.032], [7.219, 6.171, 19.328], [5.781, -0.016, 21.034], [4.781, 6.47, 15.27], [3.525, 9.993, 14.224], [6.16, 6.305, 16.901], [2.49, 3.275, 16.816], [4.081, 8.328, 15.99], [2.515, 8.471, 14.612], [7.407, 8.784, 19.376], [0.967, 2.06, 19.806]]}, "run_times": ["melt and quench of 2 cells with the learned potential PET-MAD, 64 runs (174 atoms): 2,181 to 5,642 s each on 4 vCPUs (AMD EPYC, Intel Xeon).", "r²SCAN relaxation, 128 runs (174 atoms): 111 to 949 s each on 16 vCPUs (AMD EPYC, Intel Xeon).", "HSE06 single point, 4 runs (174 atoms): 442 to 530 s each on 16 vCPUs (AMD EPYC)."]}